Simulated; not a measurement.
{"material": "amorphous Zn₄₆In₃₁Zr₂₃ oxide", "nominal_atomic_percent": {"In": 13.0, "O": 58.07, "Zn": 19.29, "Zr": 9.64}, "how_its_cells_were_made": "The learned potential PET-MAD-S 1.6 cooled 6 melts of about 102 atoms (starting temperature 3300 to 3900 K) at 72 to 86 K/ps, with its pressure corrected to DFT's, to 45% of their starting temperature, and then to 300 K in a few ps. VASP, in r²SCAN+rVV10 without spin, then relaxed each glass's atoms and volume at 0 K. Springs kept the hot anions from pairing. So fast a quench leaves more disorder than a real glass has, and the composition may really crystallise or unmix.", "cell": "Number 5 of 6. One cell's values scatter about the glass's.", "atoms_in_the_cell": {"In": 14, "O": 61, "Zn": 20, "Zr": 10}, "structure": {"method": "A learned potential's quench, last relaxed in r²SCAN+rVV10 by our DFT code.", "cubic_cell_side_angstrom": 10.874, "positions_angstrom": {"In": [[0.62, 9.88, 4.73], [1.04, 1.47, 7.56], [8.82, 9.51, 1.0], [2.42, 6.95, 4.65], [0.75, 4.07, 4.89], [6.63, 1.57, 6.53], [9.55, 1.72, 9.93], [4.27, 1.51, 8.54], [3.12, 3.8, 2.69], [8.3, 9.79, 4.11], [4.05, 10.57, 2.1], [9.23, 4.39, 7.4], [1.94, 1.71, 10.69], [4.08, 4.38, 6.02]], "O": [[6.89, 2.03, 0.62], [5.09, 10.67, 9.65], [4.56, 4.46, 1.36], [7.69, 5.77, 8.28], [3.86, 10.55, 4.16], [9.99, 8.46, 4.19], [8.11, 3.1, 6.1], [4.34, 7.89, 5.32], [1.85, 0.15, 6.12], [3.8, 5.34, 4.08], [1.5, 2.83, 1.58], [4.2, 5.13, 8.15], [6.98, 8.5, 5.17], [7.43, 10.82, 7.63], [10.64, 8.81, 0.51], [0.37, 6.06, 4.47], [9.86, 3.05, 0.86], [8.86, 5.99, 5.64], [6.19, 8.2, 8.0], [5.08, 2.64, 5.41], [7.53, 3.1, 3.18], [10.14, 6.01, 10.47], [9.17, 8.29, 7.24], [2.42, 2.8, 4.39], [10.87, 5.71, 7.77], [7.29, 0.78, 4.62], [7.44, 8.24, 10.6], [6.02, 2.74, 8.33], [2.56, 10.78, 0.73], [3.63, 8.62, 8.19], [1.96, 5.47, 1.8], [7.3, 5.77, 3.44], [5.23, 7.15, 2.48], [6.16, 10.12, 2.61], [8.83, 0.39, 2.36], [3.76, 2.73, 10.23], [2.19, 5.24, 6.24], [10.33, 0.42, 8.36], [4.75, 0.31, 6.74], [2.47, 8.16, 2.87], [1.29, 8.27, 5.89], [0.8, 2.84, 9.28], [8.37, 10.76, 10.25], [10.41, 2.69, 3.84], [6.07, 5.42, 6.0], [4.71, 1.72, 2.44], [8.68, 3.25, 9.01], [0.06, 0.72, 0.26], [2.46, 0.4, 8.98], [2.9, 2.63, 7.21], [0.14, 3.26, 6.73], [4.51, 6.51, 10.53], [7.33, 4.94, 0.34], [8.14, 8.22, 2.48], [0.84, 10.79, 2.91], [9.76, 0.03, 5.41], [4.45, 8.95, 0.75], [2.19, 7.96, 0.16], [9.91, 5.39, 2.21], [1.15, 8.88, 8.96], [1.82, 5.2, 9.97]], "Zn": [[7.09, 3.34, 10.04], [9.11, 1.84, 4.98], [3.78, 4.74, 10.2], [6.3, 8.38, 1.41], [7.26, 4.28, 4.76], [9.24, 10.23, 7.18], [5.07, 2.64, 0.74], [8.44, 4.07, 1.76], [1.25, 9.21, 1.7], [10.87, 10.08, 9.84], [5.31, 9.14, 4.17], [10.65, 7.07, 6.35], [4.64, 7.0, 8.68], [6.17, 5.53, 1.77], [8.23, 6.38, 10.18], [6.13, 4.66, 7.91], [2.0, 9.31, 7.32], [0.57, 7.33, 10.0], [5.52, 6.49, 4.35], [4.85, 9.19, 6.76]], "Zr": [[3.44, 6.95, 1.39], [3.51, 1.27, 5.28], [7.57, 7.27, 6.73], [3.18, 9.47, 10.02], [9.24, 6.65, 3.59], [6.84, 1.35, 2.59], [0.36, 4.74, 0.72], [1.56, 4.5, 8.09], [6.83, 9.83, 9.26], [10.71, 1.54, 2.22]]}}, "density": {"method": "The volume that VASP's r²SCAN+rVV10 gave after the learned potential's quench.", "known_error": "It was 4% from the measured density (root mean square) in 45 oxide glasses and dense films.", "g_per_cm3": 6.2}, "thermal_conductivity": {"method": "Calculated by the harmonic theory of Allen and Feldman, in r²SCAN+rVV10 without spin, by our plane-wave PAW DFT code. That relaxed the cell's atoms again at its volume, to 0.003 eV/Å, and found its force constants by perturbation theory, at 500 eV and Γ. They were interpolated to 4×4×4 wavevectors, with the long-ranged forces of the Born charges. A mode's diffusivity sums its couplings to the others by the heat flux, and we gave that sum's delta function a Gaussian's standard deviation of 0.94 meV, which is four spacings of the lower half of the modes. The modes have Bose–Einstein statistics, and the structure is frozen at every temperature. Anharmonicity, the long free paths of sound waves, any electrons' heat and a film's interfaces are left out.", "known_error": "It usually reads low, and it failed its check on films. For about 55 bulk oxide glasses at room temperature, it gave a median 0.8 of the measured value, and 0.65 to 1.1 for eight in ten. About a quarter of those were measured as diffusivities, which we multiplied by our own heat capacities. For 19 oxide and nitride films the median was 0.8 too, but that range was 0.5 to 1.6, and it predicted the changes between one laboratory's films no better than assuming none. In–Zn and In–Ga–Zn oxides read 0.45 to 0.75, and no oxide of Hf or Zr could be checked. Other temperatures are nearly unchecked, and the cold values can be much lower still, as Si₃N₄'s was at 100 K.", "at_300_k_w_per_m_k": 0.924, "along_x_y_and_z_at_300_k_w_per_m_k": [0.89, 0.969, 0.911], "by_temperature_w_per_m_k": {"100 K": 0.499, "150 K": 0.672, "200 K": 0.79, "250 K": 0.87, "300 K": 0.924, "400 K": 0.988, "500 K": 1.02, "600 K": 1.04}}, "dielectric_response": {"method": "Perturbation theory in r²SCAN+rVV10 by our DFT code, on a shifted 2×2×2 mesh, with the ions' part from the harmonic modes at Γ. One soft mode can dominate that part in a cell.", "known_error": "These weren't themselves checked against measurements. In 356 oxide cells both constants were a median 2% above those of a method in VASP, whose static constant erred by about 25% against measured oxides. That one was 1.6 to 1.8 times too high for five of nine films with much La or Zr, and only 0.4 to 0.6 of the four highest measured constants, those of Nb₂O₅, SrTa₂O₆, LaLuO₃ and a bismuth borate.", "electronic_dielectric_constant": 4.47, "static_dielectric_constant": 18.7, "mean_born_charges_e": {"In": 3.33, "O": -2.31, "Zn": 2.19, "Zr": 5.03}}, "run_times": ["r²SCAN+rVV10 relaxation, perturbation theory with a field and Allen–Feldman sums in our DFT code (105 atoms): 488 s on 16 vCPUs (AMD EPYC)."]}